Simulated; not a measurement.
{"formula": "Ti3Si", "space_group": "P6_3/mmc", "property": "Bader charges", "method": {"name": "r²SCAN, with Bader's analysis of the density", "program": "our DFT code", "known_error": "In our tests on over 100 crystals, our DFT code's and VASP's mean charges of an element differed by 0.01 e in the median, and by about 0.3 e at most, in perchlorates, where our DFT code's match a calculation with all the electrons."}, "notes": ["A Bader charge is not an oxidation state: in a salt it's usually smaller, and in an alloy it also counts how the atoms share the space.", "Our own script averages the atoms' charges, and gives any maximum of the density on a bond between two like atoms of a non-metal or metalloid to those atoms.", "Electrons between the atoms, as in an electride, count as an atom's unless the density has a maximum there."], "values": {"mean_charges_e": {"Ti": 0.68, "Si": -2.05}, "mean_basin_volumes_Å3": {"Ti": 12.9, "Si": 23.1}}, "structure": {"cell": {"a": 5.629, "c": 4.503}, "sites": [["Ti", "6h", 0.828, 0.656, 0.25], ["Si", "2c", "1/3", "2/3", 0.25]], "relaxed_in": "r²SCAN", "starting_structure": "a calculated one from the Materials Project"}, "ground_state": {"method": "r²SCAN", "program": "our DFT code", "energy_above_hull_meV_per_atom": 59, "magnetic_order": "none"}, "notes_on_the_results": {"notes": ["The remaining notes are on the crystal's structure and ground state.", "Another structure of this formula, one from the Materials Project in space group P4_2/n, lies 51 meV per atom below the crystal."]}, "run_times": {"this_property": ["Our DFT code, r²SCAN single point with Bader charges (8 atoms, 891 k-points): 21 s on 4 vCPUs (AMD EPYC)."]}}